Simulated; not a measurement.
{"formula": "Li2Mn2OF6", "space_group": "P-1", "property": "refractive index and optical absorption", "method": {"name": "r²SCAN+U by independent particles, moved to HSE06's gap, without excitons, local fields, phonons or spin–orbit coupling", "program": "dft", "known_error": "We have no test on magnets, and in our tests on 54 other crystals with direct gaps over 1.2 eV, it missed the refractive index measured below the gap by 3% on average."}, "notes": ["In a magnet one shift for all transitions is crude, and those within an ion's own shell, which colour many such crystals, are missing.", "The onsets share the error of HSE06's gap. In our tests on 44 magnetic insulators of 3d metals, HSE06 missed the measured gap, mostly an edge of absorption, by 0.7 eV on average, and was usually too wide.", "Coordinates of k are in the reciprocal axes of the conventional cell.", "The remaining notes are on the crystal's structure and ground state.", "In our tests on five chlorides and bromides, the gap in r²SCAN with a U was up to 1.5 eV too narrow. We have tested no fluoride, whose gap may be several eV too narrow.", "r²SCAN+U can choose the wrong magnetic order, or give one to a crystal that really has none."], "caution": "The crystal's structure or ground state is in some doubt; see the notes after the results.", "structure": {"cell": {"a": 5.554, "b": 6.911, "c": 7.248, "alpha": 62.91, "beta": 71.89, "gamma": 79.35}, "sites": [["Li", "2i", 0.1865, 0.1082, 0.2894], ["Li", "2i", 0.2913, 0.6314, 0.5799], ["Mn", "2i", 0.1611, 0.0836, 0.7795], ["Mn", "2i", 0.2777, 0.6369, 0.093], ["O", "2i", 0.0002, 0.8192, 0.998], ["F", "2i", 0.0788, 0.3977, 0.259], ["F", "2i", 0.1875, 0.783, 0.3099], ["F", "2i", 0.2147, 0.9637, 0.5784], ["F", "2i", 0.3396, 0.3316, 0.5934], ["F", "2i", 0.4265, 0.5269, 0.8362], ["F", "2i", 0.4798, 0.8775, 0.8903]], "relaxed_in": "r²SCAN+U (U = 1.7 eV on Mn)", "starting_structure": "a calculated one from the Materials Project"}, "values": {"refractive_index_at_long_wavelengths": 1.63, "electronic_permittivity": 2.66, "refractive_index_at_589_nm": 1.66, "refractive_index_at_589_nm_by_polarisation": {"at 27° from c": 1.58, "at 45° from a": 1.68, "at 35° from b": 1.73}, "birefringence_at_long_wavelengths": 0.135, "birefringence_at_589_nm": 0.153, "abbe_number": 27, "onset_of_direct_absorption_at_1_per_μm_eV": 3.66, "onset_above_band_gap_eV": 0.15, "onset_of_direct_absorption_at_10_per_μm_eV": 5.13, "direct_absorption_at_589_nm_per_μm": 0, "efficiency_of_an_ideal_solar_cell_0.5_μm_thick_by_direct_absorption_percent": 0.7}, "ground_state": {"method": "r²SCAN+U", "program": "dft", "energy_above_hull_meV_per_atom": 23, "magnetic_order": "ferromagnetic", "kind_of_order_is_decided_in_this_method": false}, "notes_on_the_results": {"notes": ["Every transition is moved up by 1.72 eV, which makes the least direct gap 3.57 eV, as in HSE06. The band gap in HSE06 is 3.52 eV, and without phonons nothing is absorbed between the two.", "The transition across r²SCAN+U's least direct gap, at the zone-boundary point k = (0, 0.5, 0), is forbidden or nearly so: its Kane energy 2|p|²/m is under 0.01 eV. No transition at that point up to 3.0 eV higher has a mean Kane energy of 1 eV.", "Some polarisation reaches 1 per μm at 3.60 eV, and at 3.89 eV all of them do, a spread of 0.30 eV. The first polarisation lies at 32° from a and the last at 57° from c, 84° apart.", "Up to 11 eV, the mean ε₂, smoothed by 0.1 eV, has 6 peaks, of which the lowest in energy and the most prominent are 0.36 at 3.8 eV, 1.4 at 5.3 eV, 1.6 at 6.3 eV and 2.3 at 8.8 eV.", "The remaining notes are on the crystal's structure and ground state.", "Learned potentials relaxed some other structures of this formula and put them higher, and DFT didn't calculate them, so one may still be lower.", "The magnetic order is undecided, since the lowest states are too close to rank with confidence."]}, "run_times": {"this_property": ["HSE06 single point with band energies (22 atoms, 36 k-points, bands at 8 k-points, spin-polarised): 45 s on 16 vCPUs (AMD EPYC).", "r²SCAN+U single point with independent-particle optics (22 atoms, 256 k-points, 168 bands, k·p interpolation between the k-points, spin-polarised): 3.9 min on 16 vCPUs (Intel Xeon).", "r²SCAN+U single point with independent-particle optics (22 atoms, 256 k-points, 1 k-point for the optics, 50 empty bands, spin-polarised): 2.5 min on 16 vCPUs (Intel Xeon).", "Together these used 1.9 vCPU-hours."]}}